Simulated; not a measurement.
{"material": "amorphous Si₅₇Hf₂₉Pb₁₄ oxide", "family": "optical oxide films and glasses", "design": {"base": "Si", "second": "Hf", "second_percent": 29, "third": "Pb", "third_percent": 14, "fourth": null, "fourth_percent": 0}, "nominal_atomic_percent": {"Hf": 10.14, "O": 65.03, "Pb": 4.9, "Si": 19.93}, "method": "One cell of this glass, which learned potentials quenched from the melt and DFT then relaxed. One cell's values scatter about the glass's. Springs kept the hot anions from pairing. So fast a quench leaves more disorder than a real glass has, and the composition may really crystallise or unmix. VASP then calculated the cells in r²SCAN+rVV10 at one k-point, without spin. A cell counts as relaxed if no force is over 0.15 eV/Å. A learned potential proposes how the ions follow a strain or a field, and directions in which it slides are pinned. That can leave one cell's modulus a fifth too high. The moduli are Voigt's averages, an upper bound. Neighbours are counted within 1.32 times the cation's usual distance to its three nearest anions, and their means are over the cations. The mean bond length averages each kind of bond's median. The formation energy is from the elements' crystals and molecules, whose runs had their own cutoff and k-meshes, with no correction. The electrons' responses are plain r²SCAN's. The spectrum is of independent electrons on a finer mesh, with the empty bands raised by HSE06's shift. Tauc's line is fitted where α is 30,000 to 200,000 per cm, and no gap is given where it ends well below the cells' lowest transitions. The index is at 633 nm, from ε∞ in a finite field, with that spectrum's dispersion.", "check_against_measurements": {"summary": "Against measurements on dense films and bulk glasses of oxides and oxynitrides, this method's mean error, and its root-mean-square error in a change, were: density 1% low and 5% (45 cases); Young's modulus 18% low and 21% (29 cases); index 1% high and 3% (34 cases); dielectric constant κ 3% low and 37% (76 cases); Tauc gap 13% low and 23% (31 cases, and 1 with no value). Over amorphous materials of all sorts, they were 1% high and 2% for 50 bond lengths, and 1% high and 13% for 53 coordination numbers. No formation energy or thermal conductivity was compared.", "properties": {"density": {"bar": "met", "least_change_taken_as_resolved": "12%"}, "Young's modulus": {"bar": "missed, with an error in a change of 21% (23% among films), against a bar of 11% and 64% for predicting no change", "least_change_taken_as_resolved": "26%"}, "refractive index": {"bar": "missed, with an error in a change of 4.1% among films, against a bar of 3.5% and 19% for predicting no change", "least_change_taken_as_resolved": "7%"}, "dielectric constant κ": {"bar": "missed, with an error in a change of 37% (45% among films), against a bar of 15% and 90% for predicting no change", "least_change_taken_as_resolved": "57%"}, "Tauc gap": {"bar": "missed, with an error in a change of 23%, against a bar of 9% and 39% for predicting no change", "least_change_taken_as_resolved": "26%"}, "mean bond length": {"bar": "missed, with an error in a change of 2.7% among films, against a bar of 2% and 22% for predicting no change", "least_change_taken_as_resolved": "4%"}, "mean coordination number": {"bar": "missed, with an error in a change of 13% (15% among films), against a bar of 10% and 69% for predicting no change", "least_change_taken_as_resolved": "17%"}}}, "atoms_in_the_cell": {"Hf": 10, "O": 65, "Pb": 5, "Si": 20}, "density_g_per_cm3": 4.997, "youngs_modulus_gpa": 69.238, "mean_coordination": 4.629, "mean_bond_length_angstrom": 1.911, "formation_energy_ev_per_atom": -3.008, "static_dielectric_constant": 8.198, "refractive_index": 1.748, "tauc_gap_ev": 4.827, "bulk_modulus_gpa": 40.764, "shear_modulus_gpa": 28.448, "electronic_dielectric_constant": 2.979, "hse06_gap_between_levels_at_gamma_ev": 4.983, "failures": [], "structure_from_the_learned_potential": {"cubic_cell_side_angstrom": 11.507, "positions_angstrom": {"Hf": [[9.46, 2.961, 6.826], [6.042, 4.396, 7.443], [3.938, 10.562, 10.721], [5.942, 9.717, 8.284], [6.635, 6.06, 10.842], [1.075, 4.81, 2.595], [10.984, 10.188, 9.32], [4.272, 6.924, 8.701], [1.404, 3.06, 5.9], [6.786, 4.396, 4.074]], "O": [[5.752, 7.94, 7.239], [1.496, 2.73, 7.892], [5.209, 3.825, 2.997], [3.55, 0.682, 3.002], [11.339, 11.113, 4.365], [10.36, 6.484, 5.463], [6.848, 7.721, 0.307], [0.492, 9.843, 2.12], [4.299, 8.99, 9.371], [0.834, 8.969, 8.419], [7.911, 3.811, 7.678], [7.256, 8.811, 2.783], [1.163, 1.781, 3.906], [1.017, 6.603, 6.933], [4.105, 5.351, 7.307], [4.939, 11.502, 8.953], [2.238, 6.8, 9.319], [5.189, 2.341, 7.591], [10.987, 8.672, 4.261], [5.313, 0.661, 5.544], [7.314, 1.002, 8.686], [9.011, 2.65, 0.228], [3.28, 2.458, 5.727], [2.542, 3.034, 2.308], [0.334, 6.546, 3.123], [5.756, 3.401, 5.528], [8.657, 1.212, 6.457], [6.075, 5.777, 8.881], [9.454, 10.279, 2.77], [6.727, 5.724, 6.036], [5.315, 9.848, 0.342], [11.174, 4.298, 6.553], [6.982, 11.4, 2.974], [2.28, 10.13, 0.158], [7.892, 10.186, 0.707], [4.51, 6.38, 10.711], [8.785, 3.765, 4.785], [10.403, 2.484, 8.549], [3.209, 5.429, 2.244], [7.025, 9.441, 9.835], [4.114, 0.924, 11.451], [9.2, 7.038, 3.234], [4.291, 3.516, 0.54], [1.287, 0.735, 1.495], [0.674, 2.61, 10.366], [8.465, 6.253, 10.012], [7.542, 7.981, 5.163], [3.063, 7.932, 7.228], [7.057, 4.502, 0.422], [9.904, 8.449, 9.494], [10.725, 4.022, 2.782], [11.19, 1.896, 5.807], [5.544, 2.49, 9.998], [6.761, 6.212, 3.356], [8.225, 7.46, 7.64], [1.676, 4.589, 4.632], [8.022, 3.383, 2.553], [0.599, 0.353, 8.824], [9.487, 11.013, 8.354], [11.287, 10.69, 11.233], [10.323, 6.143, 8.185], [7.235, 10.51, 7.046], [9.936, 1.683, 3.502], [1.227, 5.094, 0.546], [6.45, 2.005, 0.897]], "Pb": [[5.061, 10.745, 3.867], [3.173, 6.335, 5.476], [2.665, 7.03, 0.41], [2.341, 4.065, 10.274], [10.24, 4.004, 10.532]], "Si": [[6.803, 9.284, 11.448], [8.247, 0.148, 7.589], [4.812, 2.082, 5.937], [1.67, 7.686, 8.036], [9.472, 3.229, 3.38], [3.912, 3.987, 2.078], [7.891, 10.273, 2.341], [11.065, 5.889, 6.779], [11.199, 1.173, 4.367], [5.776, 1.402, 8.813], [10.624, 7.133, 4.0], [9.219, 7.151, 8.903], [0.438, 1.935, 8.873], [7.097, 7.264, 6.528], [5.099, 2.169, 0.037], [0.928, 10.765, 0.836], [7.687, 7.517, 3.603], [7.664, 3.089, 0.919], [2.228, 1.417, 2.641], [10.917, 9.959, 3.316]]}}, "structure_relaxed_by_dft": {"cubic_cell_side_angstrom": 11.37, "positions_angstrom": {"Hf": [[9.363, 2.908, 6.803], [5.97, 4.353, 7.369], [3.806, 10.433, 10.574], [5.805, 9.848, 8.039], [6.596, 6.003, 10.723], [1.094, 4.786, 2.539], [10.844, 10.09, 9.204], [4.268, 6.93, 8.559], [1.425, 3.027, 5.82], [6.729, 4.351, 4.077]], "O": [[5.714, 7.922, 7.138], [1.576, 2.712, 7.81], [5.149, 3.735, 3.04], [3.513, 0.601, 3.06], [11.228, 10.927, 4.362], [10.164, 6.317, 5.357], [6.918, 7.716, 0.186], [0.409, 9.666, 2.098], [4.248, 8.945, 9.172], [0.787, 8.888, 8.238], [7.807, 3.695, 7.699], [7.115, 8.727, 2.675], [1.158, 1.759, 3.916], [1.034, 6.568, 6.716], [4.081, 5.318, 7.166], [4.587, 0.084, 8.851], [2.227, 6.757, 9.136], [4.985, 2.404, 7.573], [10.65, 8.549, 4.237], [5.163, 0.461, 5.812], [6.938, 0.635, 8.335], [8.979, 2.591, 0.28], [3.289, 2.423, 5.548], [2.54, 2.973, 2.288], [0.317, 6.51, 3.052], [5.826, 3.199, 5.497], [8.515, 1.191, 6.309], [6.037, 5.753, 8.772], [9.269, 10.263, 2.738], [6.661, 5.652, 5.941], [5.139, 9.636, 0.343], [11.081, 4.218, 6.49], [6.782, 11.291, 3.082], [2.132, 9.971, 0.106], [7.66, 10.265, 0.695], [4.495, 6.38, 10.589], [8.739, 3.741, 4.804], [10.343, 2.452, 8.503], [3.208, 5.394, 2.234], [6.83, 9.539, 9.644], [4.072, 0.892, 0.025], [9.017, 6.853, 3.089], [4.302, 3.491, 0.545], [1.247, 0.699, 1.529], [0.799, 2.589, 10.29], [8.433, 6.088, 9.897], [7.467, 7.886, 5.033], [3.061, 7.913, 7.049], [7.001, 4.436, 0.441], [9.761, 8.368, 9.429], [10.639, 3.959, 2.752], [11.084, 1.819, 5.842], [5.615, 2.405, 9.941], [6.551, 6.138, 3.265], [8.191, 7.3, 7.521], [1.698, 4.57, 4.563], [7.954, 3.365, 2.578], [0.699, 0.331, 8.755], [9.392, 10.948, 8.219], [11.016, 10.634, 11.125], [10.314, 6.082, 8.113], [7.33, 10.098, 6.767], [9.823, 1.636, 3.516], [1.255, 5.065, 0.505], [6.425, 1.937, 0.983]], "Pb": [[4.943, 10.496, 3.962], [3.225, 6.319, 5.287], [2.649, 7.037, 0.413], [2.432, 4.076, 10.076], [10.217, 4.002, 10.504]], "Si": [[6.676, 9.274, 11.25], [8.153, 0.004, 7.319], [4.765, 1.988, 5.923], [1.664, 7.636, 7.842], [9.395, 3.191, 3.394], [3.897, 3.942, 2.08], [7.702, 10.236, 2.329], [10.962, 5.815, 6.66], [11.073, 1.12, 4.394], [5.564, 1.376, 8.704], [10.413, 7.001, 3.909], [9.156, 7.038, 8.808], [0.522, 1.915, 8.81], [7.039, 7.223, 6.429], [5.09, 2.11, 0.105], [0.821, 10.63, 0.837], [7.527, 7.411, 3.475], [7.623, 3.038, 0.949], [2.217, 1.372, 2.655], [10.699, 9.833, 3.294]]}}, "run_times": ["melt and quench on the learned potential PET-MAD-S 1.6 (with VASP's single points, to correct its pressure), 6 runs (100 to 103 atoms): 6,808 to 7,709 s each on 4 vCPUs (AMD EPYC).", "r²SCAN+rVV10 relaxation in VASP, 6 runs (100 to 103 atoms): 456 to 1,922 s each on 16 vCPUs (AMD EPYC, Intel Xeon).", "r²SCAN response to a field in VASP, 4 runs (100 atoms): 865 to 1,629 s each on 16 vCPUs (AMD EPYC, Intel Xeon).", "r²SCAN+rVV10 force constants in VASP, 4 runs (100 atoms): 416 to 871 s each on 16 vCPUs (AMD EPYC, Intel Xeon).", "r²SCAN+rVV10 elastic constants in VASP, 6 runs (100 to 103 atoms): 743 to 2,117 s each on 16 vCPUs (AMD EPYC, Intel Xeon).", "HSE06 levels in VASP, 4 runs (100 atoms): 237 to 289 s each on 16 vCPUs (AMD EPYC).", "r²SCAN optical spectrum in VASP, 4 runs (100 atoms): 438 to 842 s each on 16 vCPUs (AMD EPYC, Intel Xeon).", "r²SCAN response to a field in VASP (again, by damped steps, as the Born charges had missed their sum rule), 2 runs (100 atoms): 1,387 to 2,604 s each on 16 vCPUs (AMD EPYC, Intel Xeon)."]}